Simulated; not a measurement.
{"formula": "La6Ir3Se", "space_group": "P2_1/m", "property": "plasma frequency and Fermi velocity", "method": {"name": "r²SCAN", "program": "The DFT code and BoltzTraP2 26.3.1", "known_error": "In our tests on 28 metals, its plasma frequencies missed the measured ones by 13% in the median and were mostly too high, most of all in the magnets Fe and FeSn, at 1.7 and 2.6 times the measured."}, "notes": ["BoltzTraP2 interpolated the bands from 1909 irreducible k-points. The sums over the Fermi surface are at 300 K, without spin–orbit coupling. The plasma frequency is Drude's, unscreened. All electrons are taken to have one mean free path λ, which isn't calculated. Correlations that make electrons heavier are left out."], "values": {"plasma_frequency_eV": 1.72, "rms_fermi_velocity_1e5_m_per_s": 2.37, "resistivity_times_mean_free_path_1e-16_ohm_m2": 42.2, "lowest_plasma_frequency_eV": 1.45, "highest_plasma_frequency_eV": 2.01, "resistivity_times_mean_free_path_along_best_axis_1e-16_ohm_m2": 33.2, "resistivity_times_mean_free_path_along_worst_axis_1e-16_ohm_m2": 56.4}, "structure": {"cell": {"a": 12.136, "b": 4.227, "c": 12.383, "beta": 109.35}, "sites": [["La", "2e", 0.0465, 0.25, 0.3936], ["La", "2e", 0.0927, 0.25, 0.9263], ["La", "2e", 0.2644, 0.25, 0.711], ["La", "2e", 0.4425, 0.25, 0.1287], ["La", "2e", 0.5929, 0.25, 0.4509], ["La", "2e", 0.7722, 0.25, 0.7516], ["Ir", "2e", 0.0776, 0.25, 0.1582], ["Ir", "2e", 0.506, 0.25, 0.7015], ["Ir", "2e", 0.8291, 0.25, 0.4595], ["Se", "2e", 0.6796, 0.25, 0.0712]], "relaxed_in": "r²SCAN", "starting_structure": "a calculated one from the Alexandria database"}, "ground_state": {"method": "r²SCAN", "program": "dft", "energy_above_hull_meV_per_atom": 19, "magnetic_order": "none"}, "notes_on_the_results": {"notes": ["The plasma frequency is 2.01 eV along b, 1.67 at 20° from the normal to the bc plane and 1.45 at 20° from c, with a root mean square of 1.72. On their own k-mesh, these sums have 0.60 states per eV and atom at the Fermi level.", "The resistivity times λ is 33.2 × 10⁻¹⁶ Ω m² along b, 43.1 at 16° from the normal to the bc plane and 56.4 at 16° from c, with a harmonic mean of 42.2."]}, "run_times": {"this_property": ["r²SCAN single point with band energies, 11 runs (20 atoms, 84 k-points): from 43 s (bands at 112 k-points) to 3.5 min (bands at 757 k-points) on 16 vCPUs (Intel Xeon), summing to 24 min.", "BoltzTraP2, band interpolation and Boltzmann transport, 5 runs (20 atoms, 11 bands): from 4 s (44 irreducible k-points) to 18 s (1,909 irreducible k-points) on 4 vCPUs (AMD EPYC), summing to 37 s.", "Together these used 6.4 vCPU-hours."]}}